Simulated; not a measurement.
{"formula": "BaAl2O(BO3)2", "space_group": "R32", "property": "phonon spectrum", "method": {"name": "harmonic phonons by finite displacements in r²SCAN", "program": "The DFT code for the forces and phonopy 4.13 for the interpolation, with our own scripts for the force constants and sums", "known_error": "In our tests of r²SCAN on insulators without moments, the highest optical frequency at Γ, without any longitudinal shift, was typically 1.3% from the measured one (91 crystals) and the entropy at 298 K 1.2% (62), with nine in ten within about 6 and 4%, but one soft polar mode was 30% too low."}, "notes": ["The force constants are from frozen waves at 8 distinct wavevectors, on a superlattice that is at least 20 Å across.", "The LO–TO splitting is from Born charges and ε∞ found by perturbation theory with r²SCAN.", "The optical frequencies at Γ are without the shift of the longitudinal modes.", "The sums over the modes are given whether or not the crystal survives to each temperature, and leave out anharmonicity and thermal expansion.", "An instability between the calculated wavevectors could be missed, as could a weak one to a uniform strain.", "The Debye temperature is that of a Debye spectrum with the same mean frequency, and can lie far from the usual one, which rests on the sound waves.", "The dispersion's lines are in the reciprocal axes of the conventional cell, and run from Γ up to the wave that doubles the primitive cell. A point with * is interpolated, which is least sure for the lowest branches, and can make a real mode imaginary. At ζ = 0 the longitudinal modes have their shift for that direction.", "Wavevectors q are in the reciprocal axes of the conventional cell.", "The remaining notes are on the crystal's structure and ground state.", "The gap in r²SCAN is typically 20 to 30% too narrow, by our tests."], "caution": "Some of these results are doubtful; see the notes after them.", "structure": {"cell": {"a": 5.022, "c": 24.519}, "sites": [["Ba", "3a", 0, 0, 0], ["Al", "6c", 0, 0, 0.4315], ["B", "6c", 0, 0, 0.2632], ["O", "3b", 0, 0, 0.5], ["O", "18f", 0.0269, 0.5748, 0.9328]], "relaxed_in": "r²SCAN", "starting_structure": "a calculated one from the Materials Project"}, "values": {"has_imaginary_modes": null, "highest_frequency_cm-1": 1407, "optical_frequencies_at_gamma_cm-1": [41, 41, 103, 111, 111, 121, 121, 165, 219, 254, 254, 293, 293, 310, 422, 484, 484, 488, 488, 652, 725, 725, 730, 730, 732, 774, 1070, 1082, 1103, 1283, 1283, 1294, 1294], "highest_longitudinal_frequency_at_gamma_cm-1": 1407, "frequencies_at_zone_boundary_cm-1": {"q = (0, 0, 3/2)": [16, 16, 69, 69, 100, 100, 105, 115, 137, 137, 150, 205, 231, 231, 303, 303, 316, 455, 484, 484, 488, 488, 659, 725, 725, 730, 730, 754, 775, 1069, 1083, 1160, 1284, 1284, 1293, 1293], "q = (1/2, 0, 1/2)": [26, 39, 61, 85, 103, 124, 130, 141, 192, 229, 246, 254, 281, 322, 327, 339, 375, 432, 437, 447, 467, 492, 613, 724, 725, 733, 737, 738, 762, 1068, 1075, 1084, 1286, 1298, 1382, 1390], "q = (0, 1/2, 1)": [33, 56, 77, 91, 92, 107, 114, 159, 205, 213, 246, 264, 278, 314, 323, 340, 386, 427, 438, 443, 468, 496, 618, 707, 727, 734, 737, 740, 768, 1067, 1074, 1086, 1286, 1298, 1370, 1399]}, "dispersion_cm-1": {"(ζ, 0, 0)": {"ζ = 0": [0, 0, 0, 41, 41, 103, 111, 113, 121, 142, 165, 219, 254, 255, 293, 302, 310, 422, 484, 488, 488, 552, 652, 725, 728, 730, 732, 744, 774, 1070, 1082, 1103, 1283, 1293, 1294, 1407], "ζ = 3/4": [53, 57, 65, 84, 98, 112, 118, 148, 164, 174, 212, 231, 256, 274, 305, 313, 328, 435, 465, 470, 497, 514, 634, 721, 726, 732, 734, 745, 772, 1061, 1075, 1103, 1285, 1295, 1349, 1373], "ζ = 3/2": [33, 56, 77, 91, 92, 107, 114, 159, 205, 213, 246, 264, 278, 314, 323, 340, 386, 427, 438, 443, 468, 496, 618, 707, 727, 734, 737, 740, 768, 1067, 1074, 1086, 1286, 1298, 1370, 1399]}, "(ζ, ζ, 0)": {"ζ = 0": [0, 0, 0, 41, 41, 103, 111, 113, 121, 142, 165, 219, 254, 255, 293, 302, 310, 422, 484, 488, 488, 552, 652, 725, 728, 730, 732, 744, 774, 1070, 1082, 1103, 1283, 1293, 1294, 1407], "ζ = 1/3*": [59, 83, 87, 97, 102, 119, 171, 175, 220, 231, 249, 272, 280, 283, 328, 329, 337, 431, 439, 450, 498, 498, 594, 699, 730, 736, 738, 746, 758, 1075, 1075, 1077, 1287, 1309, 1376, 1394], "ζ = 1/2": [33, 56, 77, 91, 92, 107, 114, 159, 205, 213, 246, 264, 278, 314, 323, 340, 386, 427, 438, 443, 468, 496, 618, 707, 727, 734, 737, 740, 768, 1067, 1074, 1086, 1286, 1298, 1370, 1399]}, "(0, 0, ζ)": {"ζ = 0": [0, 0, 0, 41, 41, 111, 111, 121, 121, 127, 165, 221, 254, 254, 293, 293, 310, 460, 484, 484, 488, 488, 652, 725, 725, 730, 730, 758, 774, 1071, 1082, 1160, 1283, 1283, 1294, 1294], "ζ = 3/4*": [10, 19, 41, 62, 72, 96, 108, 120, 125, 140, 160, 213, 234, 251, 295, 302, 313, 457, 484, 485, 487, 489, 655, 725, 725, 730, 731, 756, 775, 1070, 1082, 1160, 1283, 1284, 1293, 1293], "ζ = 3/2": [16, 16, 69, 69, 100, 100, 105, 115, 137, 137, 150, 205, 231, 231, 303, 303, 316, 455, 484, 484, 488, 488, 659, 725, 725, 730, 730, 754, 775, 1069, 1083, 1160, 1284, 1284, 1293, 1293]}}, "density_of_states": {"bin_width_cm-1": 100, "percent_of_modes": [13, 13, 12, 9, 12, 2, 3, 17, 0, 0, 8, 1, 5, 6, 0]}, "mean_frequency_cm-1": 531, "mean_frequency_by_element_cm-1": {"Ba": 96, "Al": 489, "B": 918, "O": 494}, "debye_temperature_of_the_mean_frequency_K": 1018, "widest_gap_cm-1": 285, "branch_groups": [{"branches": 17, "range_cm-1": [0, 386], "kinetic_energy_percent": {"O": 66, "Ba": 18, "Al": 11}}, {"branches": 5, "range_cm-1": [422, 552], "kinetic_energy_percent": {"O": 53, "Al": 43}}, {"branches": 1, "range_cm-1": [594, 659], "kinetic_energy_percent": {"Al": 58, "O": 31, "B": 11}}, {"branches": 6, "range_cm-1": [699, 776], "kinetic_energy_percent": {"O": 48, "B": 34, "Al": 19}}, {"branches": 3, "range_cm-1": [1061, 1160], "kinetic_energy_percent": {"O": 89, "Al": 11}}, {"branches": 4, "range_cm-1": [1283, 1407], "kinetic_energy_percent": {"B": 68, "O": 31}}], "zero_point_energy_meV_per_atom": 98.7, "vibrational_free_energy_meV_per_atom": {"50 K": 98, "100 K": 96, "200 K": 87, "298 K": 72, "600 K": -5, "1000 K": -157}, "vibrational_entropy_J_per_K_mol_atoms": {"50 K": 1.9, "100 K": 5.5, "200 K": 12.1, "298 K": 17.7, "600 K": 30.6, "1000 K": 41.9}, "isochoric_heat_capacity_J_per_K_mol_atoms": {"50 K": 3.5, "100 K": 7.1, "200 K": 12.2, "298 K": 15.6, "600 K": 20.9, "1000 K": 23.2}, "isochoric_specific_heat_at_298_K_J_per_g_K": 0.576, "mean_on_site_force_constant_N_per_m": {"Ba": 100, "Al": 479, "B": 648, "O": 365}, "rms_displacement_along_one_axis_at_298_K_Å": null, "rms_displacement_along_one_axis_at_0_K_Å": null, "rms_displacement_by_axis_at_298_K_Å": null}, "ground_state": {"method": "r²SCAN", "program": "dft", "energy_above_hull_meV_per_atom": 18, "magnetic_order": "none"}, "notes_on_the_results": {"notes": ["The zone's boundary is listed only where a wave doubles the cell. The softest mode there has 41% of its kinetic energy on O, 40% on Ba and 12% on Al, and moves the atoms mostly perpendicular to c.", "A mode at Γ or on the zone's boundary is too soft, beside the calculation's noise, to be sure of its frequency or that it's real, so the displacements are unsettled and may be far off, and the sums at 50 to 200 K are less sure than the rest."]}, "run_times": {"this_property": ["r²SCAN single point, 15 runs (12 atoms, 128 k-points): 17 to 39 s each on 4 vCPUs (AMD EPYC), summing to 7.5 min.", "r²SCAN single point, 25 runs (24 atoms, 64 k-points): 8 to 16 s each on 16 vCPUs (AMD EPYC), summing to 5.1 min.", "r²SCAN single point, 93 runs: from 11 s (24 atoms, 64 k-points) to 63 s (48 atoms, 32 k-points) on 16 vCPUs (Intel Xeon), summing to 54 min.", "r²SCAN DFPT permittivity and Born charges with their ground state (12 atoms, 64 k-points, further k-points of its own for the field's response): 9 s on 16 vCPUs (AMD EPYC).", "phonopy, phonon spectrum and thermal properties from given force constants (12 atoms): 10 s on 4 vCPUs (Intel Xeon).", "phonopy, phonon density of states from given force constants (12 atoms): 5 s on 4 vCPUs (Intel Xeon).", "phonopy, phonon dispersion from given force constants (12 atoms): 3 s on 4 vCPUs (Intel Xeon).", "Together these used 16 vCPU-hours."]}}